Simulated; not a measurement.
{"property": "core-level binding energies and their shifts (XPS)", "surface": "bare Mo(110)", "species": "Hf(NEtMe)4 (tetrakis(ethylmethylamido)hafnium), adsorbed whole. 3 of its N are each bonded to 1 Mo of the surface.", "structure_from": "r²SCAN+rVV10 in our DFT code relaxed it, after a search with a learned potential. It's the lowest structure found in which the adsorbate stays whole, and its reactions, which may lead lower, weren't searched for. In that functional it lies at -3.73 eV from the clean slab and the free adsorbate.", "series": ["Core levels after adsorption of compounds of Hf on bare Mo(110), changing the ligands", "Core levels after adsorption of Hf(NEtMe)4 on the close-packed faces of bare metals, changing the metal", "Core levels after adsorption of Hf(NEtMe)4 on the metals, nitrides and oxides that meet in selective deposition, changing the surface"], "slab": "The slab was cut from the bulk crystal, with 4 atomic layers. The lowest 2 are held at the bulk's places. Its pattern was then repeated in a wider cell. Here its cell has 88 Mo, Hf, 12 C, 4 N and 32 H in all, on 1.54 nm², which makes 0.65 of the added species per nm².", "definition": "A binding energy is the energy that takes one electron out of that atom's core shell, with the other electrons relaxed and the nuclei held, as in the main line of an X-ray photoelectron spectrum (XPS). It counts from the Fermi level. For a shift from a gas, the clean face's work function is added. A shift is this line less the other, so that a positive one is a higher binding energy. Its initial-state part is the change in the depth of the shell's Kohn–Sham level without a hole, and its final-state part is the rest, which is negative where the hole is better screened. Satellites, multiplets and vibrations are left out.", "method": "Plane-wave PAW DFT in VASP 6.6.1, in r²SCAN, RPBE and PBEsol, all on that one structure, with a cutoff of 450 eV, real-space projectors, Gaussian smearing of 0.15 eV, a shifted 3×3 mesh, and the Coulomb kernel cut off across the vacuum. The PAW files are Mo_sv, Hf_sv_GW, C, N_GW and H. Each energy is the difference of two self-consistent total energies, with and without the hole (ΔSCF). The hole is spherical and has no spin, and the rest of the core is frozen. The runs have no spin. The electron goes to the Fermi level. Our own classical correction, for a charge and its mirror image with the calculated dipole, takes out the repulsion of the hole's periodic images. Charges are Bader's, from critic2, and count the hole's own. They're only a rough guide to a shift, since a hole makes its atom's basin swell, and the border between two atoms of one element moves easily. So a species' gain of Bader electrons overstates what the hole draws from the slab, most of all where its atom is bonded to the surface. A bond here is a distance within about 0.4 Å of the sum of two covalent radii.", "scale": "The calculation gives only differences, so each functional is made to match one measured line of each element, which no shift depends on: Hf 4f7/2 at 14.2 eV from the Fermi level in hafnium (as given by the X-Ray Data Booklet); N 1s at 405.52 eV in NH3 gas (as given by Jana and Herbert, 2023); C 1s at 290.84 eV in CH4 gas (as given by Wang and Chong, 2025); Mo 3d5/2 at 227.9 eV from the Fermi level in molybdenum (as given by the X-Ray Data Booklet).", "known_errors": "Our lab check was on faces of metals, clean and with atoms or small molecules. r²SCAN missed 19 measured shifts of the substrate's own top atoms by 0.07 eV on average, or 20% of their mean size (RPBE by 0.06 eV and PBEsol by 0.06 eV), and by 0.1 at most, and had the right sign in 15 of the 15 of 0.2 eV or more. It missed 34 binding energies by 0.20 eV on average, or 0.05% (RPBE by 0.26 eV and PBEsol by 0.27 eV), and by 0.7 at most. In a change of those from one species or surface to another it missed by 0.29 eV, or 23% of the changes' mean size. That met our own marks. It had no case like this one, with such a species on this sort of substrate, so these values' errors may be larger. A transition metal's own line in a compound is less sure: r²SCAN missed 6 measured shifts of Ti, Cr, Fe and Co between gases by 0.45 eV on average, or 18% (HSE06 by 0.30 eV). The scale of Hf is set in a metallic crystal, and carries over to other materials less well. On such scales r²SCAN's binding energies of gases were off from measurements by -0.1 to +0.1 eV for Sn, -1.2 to -0.3 eV for Ti, -1.1 to -0.3 eV for Cr, +0.3 to +0.4 eV for Fe and +0.2 to +0.9 eV for Co (at most 0.3%), and no other element was tested. A distance between such a line and another element's has that error too, and shifts between like compounds should be surer. On the molecules by which we chose the PAW files, r²SCAN's shifts differed on average from those of all-electron PySCF, whose whole core relaxes, by 0.04 eV for Hf (2%; 3 molecules; 0.25 eV in the final-state part alone), 0.04 eV for N (1%; 8 molecules; 0.02 eV in the final-state part alone), 0.05 eV for C (1%; 10 molecules; 0.03 eV in the final-state part alone) and 0.17 eV for Mo (3%; 4 molecules; 0.04 eV in the final-state part alone). In tests on Al, Cu or Ru, a line moved by 0.02 eV on average and 0.07 at most with the holes twice as far apart, at the same coverage (6 holes, in PBEsol); by 0.01 eV on average and 0.02 at most with a finer k-mesh (6 holes, in PBEsol); by 0.04 eV on average and 0.14 at most with a cutoff of 600 eV and exact projectors (6 holes, in r²SCAN). At the top of a tall species the holes' distance moved one by 0.11 eV. No thicker slab of a metal was tested. No shift of a surface species from a free molecule was checked against measurements, and such a one also has the error of the face's vacuum level. The lines are for this coverage, and include the field of the species in the other cells. In three PBEsol tests outside metals, a quarter of the coverage moved a line by 0.14 to 0.37 eV, or 14 to 27% of the species' change to the vacuum level. A line also depends on its structure: bonds 0.02 Å shorter moved one molecule's Hf 4f by 0.22 eV.", "substrate": {"about": "Its own lines are of a hole in a supercell of 64 atoms of the bulk crystal, at the slab's calculated lattice. The scales' crystals have lattices of their own, so even a pure metal's line can differ a little from the one that sets its scale.", "binding_energy_eV": {"Mo 3d5/2": {"r²SCAN": 227.9, "RPBE": 227.9, "PBEsol": 227.9}}, "clean_face's_work_function_eV": {"r²SCAN": 4.63, "RPBE": 4.45, "PBEsol": 4.74}, "work_function_with_the_species_in_r²SCAN_eV": 3.15}, "lines": [{"line": "Hf 4f7/2", "atom": "Hf1", "which_is": "Hf in Hf(NEtMe)4, bonded to 4 N", "atoms_like_it_with_itself": 1, "bond_lengths_ang": {"N": [2.08, 2.16, 2.18, 2.19]}, "height_over_the_clean_face's_outermost_heavy_atom_ang": 2.7, "binding_energy_eV": {"r²SCAN": 15.33, "RPBE": 15.23, "PBEsol": 15.12}, "shifts": [{"from": "free Hf(NEtMe)4's Hf bonded to 4 N", "eV": {"r²SCAN": -0.17, "RPBE": -0.26, "PBEsol": 0.0}, "initial-state_part_in_r²SCAN_eV": 2.25, "final-state_part_in_r²SCAN_eV": -2.42}], "in_r²SCAN": {"bader_charge_without_and_with_the_hole_e": [2.14, 1.83], "species'_gain_of_bader_electrons_with_the_hole": 1.08, "correction_for_the_hole's_images_already_included_eV": 0.0}}, {"line": "N 1s", "atom": "N2", "which_is": "N in Hf(NEtMe)4, bonded to 2 C and Hf, and to Mo of the surface", "atoms_like_it_with_itself": 3, "bond_lengths_ang": {"C": [1.47, 1.48], "Hf": [2.16], "surface Mo": [2.35]}, "height_over_the_clean_face's_outermost_heavy_atom_ang": 2.5, "binding_energy_eV": {"r²SCAN": 398.65, "RPBE": 398.67, "PBEsol": 398.81}, "shifts": [{"from": "free Hf(NEtMe)4's N bonded to 2 C and Hf", "eV": {"r²SCAN": 0.53, "RPBE": 0.42, "PBEsol": 0.61}, "initial-state_part_in_r²SCAN_eV": 2.65, "final-state_part_in_r²SCAN_eV": -2.12}], "in_r²SCAN": {"bader_charge_without_and_with_the_hole_e": [-1.27, -1.2], "species'_gain_of_bader_electrons_with_the_hole": 0.6, "range_of_the_like_atoms'_initial-state_shifts_from_this_one_eV": [-0.02, 0.16], "correction_for_the_hole's_images_already_included_eV": -0.01}}, {"line": "C 1s", "atom": "C3", "which_is": "C in Hf(NEtMe)4, bonded to 2 H, N and C", "atoms_like_it_with_itself": 4, "bond_lengths_ang": {"H": [1.09, 1.12], "N": [1.47], "C": [1.53]}, "height_over_the_clean_face's_outermost_heavy_atom_ang": 2.8, "binding_energy_eV": {"r²SCAN": 285.62, "RPBE": 285.57, "PBEsol": 285.56}, "shifts": [{"from": "free Hf(NEtMe)4's C bonded to 2 H, N and C", "eV": {"r²SCAN": -0.56, "RPBE": -0.72, "PBEsol": -0.54}, "initial-state_part_in_r²SCAN_eV": 1.92, "final-state_part_in_r²SCAN_eV": -2.48}], "in_r²SCAN": {"bader_charge_without_and_with_the_hole_e": [0.32, -0.76], "species'_gain_of_bader_electrons_with_the_hole": 0.56, "range_of_the_like_atoms'_initial-state_shifts_from_this_one_eV": [-0.33, 0.15], "correction_for_the_hole's_images_already_included_eV": -0.01}}, {"line": "N 1s", "atom": "N4", "which_is": "N in Hf(NEtMe)4, bonded to 2 C and Hf", "atoms_like_it_with_itself": 1, "bond_lengths_ang": {"C": [1.45, 1.45], "Hf": [2.08]}, "height_over_the_clean_face's_outermost_heavy_atom_ang": 4.8, "doubt": "With a hole in every cell the work function is under 2 eV, so the species probably draws too many electrons. In one such test, putting the holes twice as far apart cut those by 30%, and the line by 0.11 eV. The hole draws much of an electron from the slab, although it lies over 4 Å above the surface. That state may be weak in a spectrum, whose main line would then lie higher.", "binding_energy_eV": {"r²SCAN": 398.16, "RPBE": 398.15, "PBEsol": 398.3}, "shifts": [{"from": "free Hf(NEtMe)4's N bonded to 2 C and Hf", "eV": {"r²SCAN": 0.03, "RPBE": -0.1, "PBEsol": 0.1}, "initial-state_part_in_r²SCAN_eV": 1.63, "final-state_part_in_r²SCAN_eV": -1.6}], "in_r²SCAN": {"bader_charge_without_and_with_the_hole_e": [-1.3, -1.2], "species'_gain_of_bader_electrons_with_the_hole": 0.68, "correction_for_the_hole's_images_already_included_eV": -0.11}}, {"line": "C 1s", "atom": "C5", "which_is": "C in Hf(NEtMe)4, bonded to 3 H and N", "atoms_like_it_with_itself": 4, "bond_lengths_ang": {"H": [1.09, 1.1, 1.1], "N": [1.47]}, "height_over_the_clean_face's_outermost_heavy_atom_ang": 2.9, "binding_energy_eV": {"r²SCAN": 285.6, "RPBE": 285.53, "PBEsol": 285.49}, "shifts": [{"from": "free Hf(NEtMe)4's C bonded to 3 H and N (the mean of 4 such atoms, at 290.79 eV in r²SCAN, which lie from 290.73 to 290.92)", "eV": {"r²SCAN": -0.55, "RPBE": -0.73, "PBEsol": -0.54}, "initial-state_part_in_r²SCAN_eV": 1.8, "final-state_part_in_r²SCAN_eV": -2.35}], "in_r²SCAN": {"bader_charge_without_and_with_the_hole_e": [0.3, -0.8], "species'_gain_of_bader_electrons_with_the_hole": 0.55, "range_of_the_like_atoms'_initial-state_shifts_from_this_one_eV": [-0.19, 0.2], "correction_for_the_hole's_images_already_included_eV": -0.01}}, {"line": "C 1s", "atom": "C6", "which_is": "C in Hf(NEtMe)4, bonded to 3 H and C", "atoms_like_it_with_itself": 4, "bond_lengths_ang": {"H": [1.09, 1.09, 1.09], "C": [1.53]}, "height_over_the_clean_face's_outermost_heavy_atom_ang": 4.3, "doubt": "The hole draws much of an electron from the slab, although it lies over 4 Å above the surface. That state may be weak in a spectrum, whose main line would then lie higher.", "binding_energy_eV": {"r²SCAN": 285.44, "RPBE": 285.42, "PBEsol": 285.36}, "shifts": [{"from": "free Hf(NEtMe)4's C bonded to 3 H and C", "eV": {"r²SCAN": -0.03, "RPBE": -0.19, "PBEsol": -0.01}, "initial-state_part_in_r²SCAN_eV": 1.67, "final-state_part_in_r²SCAN_eV": -1.7}], "in_r²SCAN": {"bader_charge_without_and_with_the_hole_e": [0.0, -1.11], "species'_gain_of_bader_electrons_with_the_hole": 0.53, "range_of_the_like_atoms'_initial-state_shifts_from_this_one_eV": [-0.08, 0.14], "correction_for_the_hole's_images_already_included_eV": -0.06}}, {"line": "Mo 3d5/2", "atom": "Mo7", "which_is": "surface Mo bonded to 10 Mo, and to N of the species", "atoms_like_it_with_itself": 3, "bond_lengths_ang": {"Mo": "2.72 to 3.20", "species N": [2.35]}, "height_over_the_clean_face's_outermost_heavy_atom_ang": 0.2, "binding_energy_eV": {"r²SCAN": 227.78, "RPBE": 227.76, "PBEsol": 227.77}, "shifts": [{"from": "the substrate's own line", "eV": {"r²SCAN": -0.12, "RPBE": -0.14, "PBEsol": -0.13}, "initial-state_part_in_r²SCAN_eV": 0.0, "final-state_part_in_r²SCAN_eV": -0.12}], "in_r²SCAN": {"bader_charge_without_and_with_the_hole_e": [0.11, -0.34], "range_of_the_like_atoms'_initial-state_shifts_from_this_one_eV": [-0.06, 0.01], "correction_for_the_hole's_images_already_included_eV": 0.0}}], "agreement_of_the_functionals": {"shifts_whose_sign_they_agree_on": 4, "shifts_whose_sign_they_disagree_on": 0, "other_shifts_within_0.1_eV_of_zero_in_one_or_more": 3, "their_mean_span": "0.17 eV, or 61% of the shifts' mean size"}, "clean_face's_top_atoms'_binding_energies_in_r²SCAN_eV": ["Mo bonded to 10 Mo, 0.0 Å deep: 227.71", "Mo bonded to 14 Mo, 2.1 Å deep: 228.03"], "structure": {"about": "In Å, with z along the outward normal. The atoms with lines are numbered, and the rest of the species and the slab's nearest atoms follow.", "cell_ang": [[12.963, 0.0, 0.0], [-6.1, 11.862, 0.0], [0.0, 0.0, 25.0]], "atoms": ["Hf1 0.00 0.00 0.00", "N2 -0.80 2.00 -0.20", "C3 3.19 0.15 0.14", "N4 -0.08 0.06 2.08", "C5 2.36 -2.06 0.21", "C6 3.56 0.15 1.62", "Mo7 -0.70 1.58 -2.51", "N 2.05 -0.70 -0.25", "H 2.67 0.32 2.23", "H 4.02 -0.79 1.93", "H 4.28 0.95 1.81", "H 4.11 -0.20 -0.41", "H 3.00 1.17 -0.19", "H 1.66 -2.80 -0.19", "H 3.37 -2.36 -0.14", "H 2.36 -2.15 1.30", "C 0.61 1.39 4.11", "C -0.45 1.07 3.06", "C 0.15 -1.22 2.72", "H 1.53 1.75 3.64", "H 0.86 0.52 4.72", "H 0.25 2.17 4.78", "H -1.37 0.75 3.59", "H -0.70 1.99 2.54", "H 1.04 -1.24 3.36", "H 0.29 -2.01 1.98", "H -0.71 -1.53 3.34", "C 1.33 3.08 0.62", "C -0.14 3.21 0.30", "C -2.21 2.11 0.20", "H 1.93 2.93 -0.29", "H 1.52 2.26 1.32", "H 1.70 4.01 1.07", "H -0.66 3.54 1.21", "H -0.30 4.07 -0.40", "H -2.83 1.31 -0.22", "H -2.64 3.06 -0.14", "H -2.33 2.08 1.30", "C -3.29 -1.24 1.47", "C -2.92 -1.36 0.00", "N -1.50 -1.57 -0.33", "C -1.19 -2.94 0.06", "H -2.73 -0.42 1.94", "H -3.08 -2.16 2.02", "H -4.35 -1.03 1.55", "H -3.28 -0.45 -0.52", "H -3.50 -2.22 -0.42", "H -1.85 -3.66 -0.49", "H -1.42 -3.15 1.12", "H -0.15 -3.21 -0.12", "Mo -1.46 -3.88 -2.67", "Mo 4.30 -0.03 -2.67", "Mo -0.29 4.30 -2.68", "Mo 1.62 -0.63 -2.52", "Mo -1.05 -1.14 -2.55", "Mo -3.78 -1.69 -2.66", "Mo 1.97 2.09 -2.70", "Mo -3.38 1.05 -2.72", "Mo 1.24 -3.33 -2.72", "Mo 3.92 -2.76 -2.71", "Mo -2.98 3.74 -2.70", "Mo -1.82 2.64 -4.81", "Mo 0.44 0.47 -4.81", "Mo -4.48 -7.05 -2.69", "Mo 0.83 3.16 -4.80", "Mo -2.20 -0.04 -4.80", "Mo -4.13 -4.39 -2.68", "Mo 4.65 2.66 -2.69"]}, "run_times": ["the ground state of a slab in VASP, in PBEsol and then RPBE and then r²SCAN (137 atoms): 14,745 s on 16 vCPUs (AMD EPYC).", "a core hole of a slab in VASP, in PBEsol and then RPBE and then r²SCAN, 7 runs (137 atoms): 8,033 to 10,855 s each on 16 vCPUs (AMD EPYC, Intel Xeon)."]}